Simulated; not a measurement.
{"formula": "TlMnNpTe3", "space_group": "P2_1/m", "property": "relaxed structure and formation energy", "method": {"name": "r²SCAN+rVV10", "program": "dft", "known_error": "On compounds of Pa to Cm in our tests, with or without rVV10, it missed over 50 measured formation enthalpies by 0.07 to 0.08 eV per atom and 147 volumes by 2.2% on average."}, "notes": ["A learned potential took the relaxation's first steps, and DFT finished it. No distortion of lower symmetry was looked for, except any that an order of spins or orbitals brings, so the crystal may be unstable against one.", "The values with spin–orbit coupling rest on a further run, with no atom moved and the spins started along c. All the others leave it out. With Pa to Cm we haven't tested the coupling's effect on the formation energy against measurement, and it can differ much between functionals and between programs.", "The hull is built from a list of measured and predicted phases of these elements, in the same method. Most of those were relaxed by a learned potential and then loosely by DFT, which in a few left the potential's cell as it was.", "In our tests the cohesive energies of 22 transition metals missed by 0.4 eV per atom on average, and a compound carries its elements' errors in proportion.", "In our tests the cohesive energies of Th to Cm missed by up to 1 eV per atom.", "Without spin–orbit coupling, which lowers free atoms of Tl, Pb, Bi and Po, the cohesive energy is too high.", "A label such as Te1 counts that element's sites, in the structure's order.", "Our list of phases has no other structure of this formula, so none was compared.", "A partly filled 5f shell has several states in r²SCAN, and a calculation can end in one that is up to 0.1 eV per atom above the lowest, with another gap and another ranking of the magnetic orders.", "The moments on neptunium are the spins alone, without the orbital moment, which opposes the spin and is usually as large or larger. The real moments on neptunium, and their order, may be quite different, or they may vanish.", "Neptunium has no stable isotope, so this crystal is radioactive.", "Its gap is called direct or indirect in the zone of the magnetic cell, which is twice as large as the crystal's primitive cell and folds its bands.", "With moments on an open 5f shell, the gap in r²SCAN+rVV10 was typically one to two thirds of HSE06's in our tests, both without spin–orbit coupling, which may narrow them.", "With spin–orbit coupling a gap in r²SCAN+rVV10 is usually too narrow, so it needn't be nearer the real one than the gap without.", "r²SCAN+rVV10 can choose the wrong magnetic order, or give one to a crystal that really has none."], "caution": "Some of these results are doubtful; see the notes after them.", "structure": {"cell": {"a": 9.509, "b": 4.467, "c": 10.064, "beta": 104.47}, "sites": [["Tl", "2e", 0.1956, 0.25, 0.2207], ["Mn", "2e", 0.0791, 0.25, 0.5971], ["Np", "2e", 0.6709, 0.25, 0.1459], ["Te", "2e", 0.1015, 0.25, 0.8696], ["Te", "2e", 0.5508, 0.25, 0.8267], ["Te", "2e", 0.7895, 0.25, 0.4766]], "relaxed_in": "r²SCAN+rVV10", "before_relaxation": {"source": "a calculated one from the Alexandria database", "space_group": "P2_1/m", "cell": {"a": 9.627, "b": 4.441, "c": 10.144, "beta": 106.87}, "sites": [["Tl", "2e", 0.2014, 0.25, 0.2232], ["Mn", "2e", 0.082, 0.25, 0.5914], ["Np", "2e", 0.6733, 0.25, 0.1513], ["Te", "2e", 0.1049, 0.25, 0.8639], ["Te", "2e", 0.5463, 0.25, 0.833], ["Te", "2e", 0.7868, 0.25, 0.4735]]}}, "values": {"formation_energy_eV_per_atom": -0.849, "energy_above_hull_meV_per_atom": 18, "cohesive_energy_eV_per_atom": 3.89, "band_gap_eV": 0.67, "gap_is_direct": false, "least_direct_gap_eV": 0.96, "density_g_per_cm3": 7.05, "volume_Å3_per_atom": 34.5, "magnetic_order": "antiferromagnetic", "kind_of_order_is_decided_in_this_method": false, "net_moment_μB_per_formula_unit": 0.0, "formation_energy_with_spin_orbit_eV_per_atom": -0.789, "band_gap_with_spin_orbit_eV": 0.51, "dimensions_of_bonding": 3, "is_polar": false, "nearest_neighbours_Å": {"Mn–Te": 2.7, "Np–Te": 3.13, "Tl–Te": 3.41}, "neighbours": {"Tl": "7 Te at 3.41 to 3.75 Å", "Mn": "4 Te (1 at 2.70, 1 at 2.72 and 2 at 2.75 Å) and 2 Mn at 3.10 Å [MnTe₄ tetrahedron]", "Np": "6 Te (3 at 3.13, 2 at 3.14 and 1 at 3.24 Å) [NpTe₆ octahedron]", "Te1": "1 Mn at 2.70 Å, 2 Np at 3.14 Å and 3 Tl (1 at 3.42 and 2 at 3.54 Å)", "Te2": "3 Np at 3.13 Å and 2 Tl at 3.41 Å", "Te3": "3 Mn (1 at 2.72 and 2 at 2.75 Å), 1 Np at 3.24 Å and 2 Tl at 3.75 Å"}, "shortest_distances_of_other_pairs_Å": {"Mn–Np": 3.78}, "lowest_mixture_of_other_formulas": [{"formula": "TlNpTe2", "space_group": "R-3m", "share_of_atoms": 0.667, "formation_energy_eV_per_atom": -1.017, "structure_is_from": "OQMD"}, {"formula": "MnTe", "space_group": "P4/nmm", "share_of_atoms": 0.333, "formation_energy_eV_per_atom": -0.568, "structure_is_from": "our own calculations"}], "energy_above_that_mixture_meV_per_atom": 18}, "notes_on_the_results": {"notes": ["Through its 7 Te, Tl shares faces with 2 Tl, edges with 2 Tl, 3 Mn and 4 Np, and corners with 3 Mn and 6 Np. Through its 4 Te, Mn shares edges with 3 Tl, 2 Mn and 2 Np, and corners with 3 Tl, 2 Mn (Mn–Te–Mn 109°) and 1 Np. Through its 6 Te, Np shares edges with 4 Tl, 2 Mn and 4 Np, and corners with 6 Tl and 1 Mn.", "The formation energy is relative to hcp Tl, antiferromagnetic δ-Mn (lower in r²SCAN+rVV10 than its usual form), α-Np and trigonal Te.", "The MnTe in the mixture lies 12 meV per atom below its usual form, which is in space group P6_3/mmc (COD 1537607).", "Spin–orbit coupling changes the gap by at most a third, and on average narrows the direct gaps by under a third of the least one, so the bands are taken not to be inverted by it. Its band edges weren't searched for again with spin–orbit coupling, so its gap with that may be too wide.", "Its orders lie further apart than couplings of spins could put them, mostly by their fillings of the 5f orbitals, so the order is in doubt."]}, "run_times": {"relaxation_and_ground_state": ["The learned potential PET-OMat, first guess at the structure, which DFT may not use (12 atoms): 8 s on 4 vCPUs (AMD EPYC).", "r²SCAN+rVV10 single point (12 atoms, 24 k-points, spin-polarised): 91 s on 4 vCPUs (AMD EPYC).", "r²SCAN+rVV10 single point, 30 runs (spin-polarised, light settings): from 36 s (12 atoms, 120 k-points) to 8.9 min (24 atoms, 60 k-points) on 16 vCPUs, summing to 47 min.", "r²SCAN+rVV10 relaxation, 7 runs (spin-polarised): from 2.5 min (12 atoms, 210 k-points, 2 steps) to 7.0 min (24 atoms, 24 k-points, 10 steps) on 16 vCPUs, summing to 34 min.", "r²SCAN+rVV10 single point with band energies, 3 runs (24 atoms, spin-polarised): from 60 s (18 k-points, bands at 14 k-points) to 10 min (50 k-points, bands at 21 k-points) on 16 vCPUs, summing to 20 min.", "r²SCAN+rVV10+SOC single point with band energies (24 atoms, 18 k-points, bands at 14 k-points): 40 min on 32 vCPUs (Intel Xeon).", "Together these used 49 vCPU-hours."]}}